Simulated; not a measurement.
{"formula": "C6H2N3Cl3", "space_group": "P2_1", "property": "orbital make-up of the electronic states", "method": {"name": "r²SCAN+rVV10, with Löwdin's projections of the states", "program": "our DFT code", "known_error": "In our tests on 61 crystals, our DFT code and VASP agreed within 0.05 eV on a centre and 1 point on a share nine times in ten, but another choice of orbitals often changes a share by 10 to 60% of itself, and typically moves a centre by 0.1 eV, or by 0.3 for an early metal's d and 0.7 for a metal's p."}, "notes": ["Our DFT code projects the states on free atoms' orbitals, made orthogonal by Löwdin's method, and our own script averages over energy, so counts and shares are approximate.", "A shell's centre is the mean energy of the middle 80% of its filled states, over all its element's atoms, and its marks are the means around their 10% and 90% points. Its count includes its share of the bonds, so a formally empty shell has one too.", "Energies are from the valence-band top, and states are counted down to −12 eV. A shell may have gaps between its marks, so its centre is a mean and needn't be a level. Weight in a distant band can pull a mark far out, and the centre too.", "The shares of the highest filled and the lowest empty state are means over any states that are degenerate with them. Those within 0.3 eV can differ, since a flatter band nearby can outweigh that state.", "The rest of the states lies in shells that aren't named, such as most elements' outer s, or in no orbital, as between the atoms.", "The remaining notes are on the crystal's structure and ground state.", "In a crystal of molecules, the gap in r²SCAN+rVV10 was typically 35 to 45% narrower than by G₀W₀ in our tests."], "caution": "Some of these results are doubtful; see the notes after them.", "structure": {"cell": {"a": 3.717, "b": 12.933, "c": 8.258, "beta": 101.71}, "sites": [["C", "2a", 0.0352, 0, 0.4237], ["C", "2a", 0.0567, 0.0266, 0.2635], ["C", "2a", 0.1541, 0.0708, 0.5494], ["C", "2a", 0.1966, 0.1212, 0.2269], ["C", "2a", 0.2997, 0.1674, 0.5192], ["C", "2a", 0.3143, 0.1904, 0.3544], ["H", "2a", 0.0803, 0.4267, 0.5492], ["H", "2a", 0.2122, 0.1418, 0.1018], ["N", "2a", 0.4142, 0.2457, 0.6351], ["N", "2a", 0.3727, 0.7293, 0.0781], ["N", "2a", 0.519, 0.2279, 0.7836], ["Cl", "2a", 0.1088, 0.4414, 0.8958], ["Cl", "2a", 0.1008, 0.0382, 0.7463], ["Cl", "2a", 0.4777, 0.3091, 0.3081]], "relaxed_in": "r²SCAN+rVV10", "starting_structure": "a measured one from the Crystallography Open Database"}, "values": {"filled_shells": {"C 2p": {"electrons_per_atom": 2.6, "centre_eV": -5.46, "lower_mark_eV": -10.1, "upper_mark_eV": -0.9}, "H 1s": {"electrons_per_atom": 0.7, "centre_eV": -6.14, "lower_mark_eV": -9.8, "upper_mark_eV": -4.2}, "N 2p": {"electrons_per_atom": 3.0, "centre_eV": -5.67, "lower_mark_eV": -8.9, "upper_mark_eV": -1.5}, "Cl 3p": {"electrons_per_atom": 5.0, "centre_eV": -3.4, "lower_mark_eV": -6.8, "upper_mark_eV": -1.6}}, "shares_within_0.3_eV_of_the_valence_band_top_percent": {"C 2p": 49, "N 2p": 31, "Cl 3p": 19, "the rest": 1}, "shares_within_0.3_eV_of_the_conduction_band_bottom_percent": {"N 2p": 60, "C 2p": 25, "Cl 3p": 4, "H 1s": 1, "the rest": 10}, "shares_of_the_highest_filled_state_percent": {"C 2p": 50, "N 2p": 30, "Cl 3p": 19, "the rest": 1}, "shares_of_the_lowest_empty_state_percent": {"N 2p": 47, "C 2p": 39, "Cl 3p": 4, "the rest": 10}}, "ground_state": {"method": "r²SCAN+rVV10", "program": "our DFT code", "energy_above_hull_meV_per_atom": 337, "magnetic_order": "none"}, "notes_on_the_results": {"notes": ["What a shell has below the lowest energy that is counted, as in the 2s bands of N, O and F, is left out, so its count can be short. That limit may run through a band here, so the marks and centres of C 2p may depend on it."]}, "run_times": {"this_property": ["Our DFT code, r²SCAN+rVV10 single point with density of states (28 atoms, 63 k-points, 525-point k-mesh for the density of states): 87 s on 16 vCPUs (AMD EPYC)."]}}